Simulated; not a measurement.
{"formula": "KHfPS5", "space_group": "C2/m", "property": "electric field gradients and quadrupole couplings", "method": {"name": "r²SCAN+rVV10", "program": "dft", "known_error": "In our tests on 74 crystals, 83 quadrupole couplings of various elements lay typically 10% from the measured ones, and within 25% four times in five, though small ones can be far off."}, "notes": ["The gradients are for atoms at rest. Vzz is the tensor's principal value of largest size. A coupling is the size of eQVzz/h, for the isotope's tabulated quadrupole moment Q (Stone, IAEA, INDC(NDS)-0833, 2021). A site's number counts its element's sites in the structure's order.", "Spin–orbit coupling is left out, which can move the gradients at and beside Hf. In our tests it moved some heavy elements' by next to nothing, and Bi's in Bi₂Se₃ by over half.", "The remaining notes are on the crystal's structure and ground state.", "The gap in r²SCAN+rVV10 is typically 20 to 30% too narrow, by our tests."], "caution": "Some of these results are doubtful; see the notes after them.", "structure": {"cell": {"a": 17.888, "b": 7.366, "c": 6.3, "beta": 98.43}, "sites": [["K", "4i", 0.2252, 0, 0.2259], ["Hf", "4g", 0, 0.2274, 0], ["P", "4i", 0.3642, 0, 0.7777], ["S", "4i", 0.0653, 0, 0.8207], ["S", "4i", 0.2522, 0, 0.7389], ["S", "4i", 0.4111, 0, 0.1039], ["S", "8j", 0.0904, 0.275, 0.3477]], "relaxed_in": "r²SCAN+rVV10", "starting_structure": "a guess, made by putting other elements into another crystal's structure, and relaxing or resizing it with learned potentials"}, "values": {"sites": {"K": {"Vzz_1e21_V_per_m2": -1.74, "asymmetry": 0.12, "Vzz_axis": "towards a neighbouring S", "isotope": "39K", "quadrupole_coupling_size_MHz": 2.54, "highest_NQR_line_MHz": 1.27}, "Hf": {"Vzz_1e21_V_per_m2": 7.93, "asymmetry": 0.92, "isotope": "177Hf", "quadrupole_coupling_size_MHz": 646, "highest_NQR_line_MHz": 126}, "P": {"Vzz_1e21_V_per_m2": -2.84, "asymmetry": 0.9}, "S1": {"Vzz_1e21_V_per_m2": 2.13, "asymmetry": 0.06, "isotope": "33S", "quadrupole_coupling_size_MHz": 3.58, "highest_NQR_line_MHz": 1.79}, "S2": {"Vzz_1e21_V_per_m2": 18.4, "asymmetry": 0.02, "isotope": "33S", "quadrupole_coupling_size_MHz": 30.8, "highest_NQR_line_MHz": 15.4}, "S3": {"Vzz_1e21_V_per_m2": 14.5, "asymmetry": 0.06, "isotope": "33S", "quadrupole_coupling_size_MHz": 24.3, "highest_NQR_line_MHz": 12.2}, "S4": {"Vzz_1e21_V_per_m2": 16.8, "asymmetry": 0.23, "isotope": "33S", "quadrupole_coupling_size_MHz": 28.1, "highest_NQR_line_MHz": 14.2}}}, "ground_state": {"method": "r²SCAN+rVV10", "program": "dft", "energy_above_hull_meV_per_atom": 0, "magnetic_order": "none"}, "notes_on_the_results": {"notes": ["Where the asymmetry is near 1, Vzz's sign and axis say little."]}, "run_times": {"this_property": ["r²SCAN+rVV10 single point with electric field gradients (16 atoms, 96 k-points): 12 s on 16 vCPUs (Intel Xeon)."]}}